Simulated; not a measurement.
{"formula": "Y6Rh2Au", "space_group": "Immm", "property": "orbital make-up of the electronic states", "method": {"name": "r²SCAN, with Löwdin's projections of the states", "program": "our DFT code", "known_error": "In our tests on 61 crystals, our DFT code and VASP agreed within 0.05 eV on a centre and 1 point on a share nine times in ten, but another choice of orbitals often changes a share by 10 to 60% of itself, and typically moves a centre by 0.1 eV, or by 0.3 for an early metal's d and 0.7 for a metal's p."}, "notes": ["Our DFT code projects the states on free atoms' orbitals, made orthogonal by Löwdin's method, and our own script averages over energy, so counts and shares are approximate.", "A shell's centre is the mean energy of the middle 80% of its filled states, over all its element's atoms, and its marks are the means around their 10% and 90% points. Its count includes its share of the bonds, so a formally empty shell has one too.", "Energies are from the Fermi level, and states are counted down to −12 eV, or −17 for Y 4d. A shell may have gaps between its marks, so its centre is a mean and needn't be a level. Weight in a distant band can pull a mark far out, and the centre too.", "Densities of states are of both spins, and are converged to about 5%, except beside narrow peaks and in dips. Those at the Fermi level are averaged over about 0.1 eV, so beside a steep edge they take in its tail.", "The rest of the states lies in shells that aren't named, such as most elements' outer s, or in no orbital, as between the atoms. Most metals' empty p shells aren't projected on, so their neighbours' counts and shares take in part of that weight.", "The d shell of Y is wide enough to take in part of the neighbours' states, so its weight in the filled states and at the Fermi level can be too high.", "These states are calculated without spin–orbit coupling, which would split Au 5d."], "caution": "The crystal's structure or ground state is in some doubt; see the notes after the results.", "values": {"filled_shells": {"Y 4d": {"electrons_per_atom": 2.0, "centre_eV": -1.66, "lower_mark_eV": -3.9, "upper_mark_eV": -0.2}, "Rh 4d": {"electrons_per_atom": 8.5, "centre_eV": -2.66, "lower_mark_eV": -3.5, "upper_mark_eV": -1.5}, "Au 5d": {"electrons_per_atom": 9.5, "centre_eV": -4.74, "lower_mark_eV": -5.1, "upper_mark_eV": -4.1}}, "states_at_the_fermi_level_per_eV_per_atom": 0.94, "mean_states_per_eV_per_atom_in_ranges_from_the_fermi_level": {"−1.5 to 0 eV": 0.71, "−0.3 to 0 eV": 0.99, "0 to 0.3 eV": 0.78, "0 to 1.5 eV": 1.01}, "shares_at_the_fermi_level_percent": {"Y 4d": 70, "Rh 4d": 10, "Au 5d": 2, "the rest": 19}, "states_at_the_fermi_level_per_eV_per_atom_of_its_element": {"Y 4d": 0.99, "Rh 4d": 0.4, "Au 5d": 0.15}}, "structure": {"cell": {"a": 9.333, "b": 9.607, "c": 10.144}, "sites": [["Y", "8l", 0, 0.3091, 0.2414], ["Y", "8m", 0.1914, 0, 0.1691], ["Y", "8n", 0.28, 0.3223, 0], ["Rh", "4g", 0, 0.1651, 0], ["Rh", "4i", 0, 0, 0.3709], ["Au", "2b", 0, 0.5, 0.5], ["Au", "2d", 0.5, 0, 0.5]], "relaxed_in": "r²SCAN", "starting_structure": "a calculated one from the Alexandria database"}, "ground_state": {"method": "r²SCAN", "program": "our DFT code", "energy_above_hull_meV_per_atom": 48, "magnetic_order": "ferromagnetic", "kind_of_order_is_decided_in_this_method": false}, "notes_on_the_results": {"notes": ["Within 1.5 eV of the Fermi level the density of states, per eV and atom and averaged over about 0.1 eV, is highest (1.62) at the upper end of that range. Within 1.5 eV of the Fermi level it is lowest (0.46) at −1.45 eV.", "The remaining notes are on the crystal's structure and ground state.", "DFT often gives a metal weak moments that the real one lacks, so this one's may not be real."]}, "run_times": {"this_property": ["Our DFT code, r²SCAN single point with density of states (18 atoms, 6×6×6 k-mesh, 10×10×10 k-mesh for the density of states, spin-polarised): 2.1 min on 16 vCPUs (AMD EPYC)."]}}